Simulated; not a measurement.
{"film": "amorphous InGaZnO₄", "defect": "an oxygen vacancy", "method": "Plane-wave PAW DFT in VASP 6.6.1, with the potentials In_d, Ga_d_GW, Zn, O and H, at 450 eV, in a periodic amorphous cell of about 72 metal atoms, made self-consistent at the one k-point (¼, ¼, ¼). Each run begins with a rough one in PBEsol, which in a charged cell gives a BRMIX warning, as it starts from neutral atoms. Every run is a single point at a structure that r²SCAN relaxed in our DFT code, in a cell that a learned potential had quenched. A defect's structure is a minimum from a search about one site. It needn't be the lowest there, nor its charge the stable one. The cell has one defect for about 100 O, and a uniform background cancels any charge. Its O are matched to the perfect film's by the least movement, which also names any vacant site, and a distance from the defect is from the nearest of that site and its H. r²SCAN and LAK are meta-GGAs, and HSE06 is a screened hybrid. A quadrupole coupling, as NMR sees it, is C_Q = eQV_zz/h, where V_zz is the largest principal value in size of the electric field gradient at the nucleus, with the atoms at rest and no spin. η is that tensor's asymmetry, from 0 to 1, and near 1 the sign of C_Q means little. Q is 2.85783 for ²H, −25.58 for ¹⁷O, 772 for ¹¹⁵In, 107 for ⁷¹Ga and 122 for ⁶⁷Zn, in mb (Pyykkö, Mol. Phys. 116, 1328, 2018), the last good to 8%. The cores are frozen, so their polarisation is left out. The atoms described are any H, any hydroxyl's O, the nearest metal to any H on metal and, where electrons are trapped, the nearby metal or pair of metals whose spheres gain most s electrons in r²SCAN. Beside an H, those must also match the metals that hold the electrons in our DFT code. If that leaves no O or no metal, the most changed one is added, which is that within 4 Å whose 1s level the defect moves most, up or down. In, Ga and Zn count as bonded to O within 2.65, 2.35 and 2.5 Å, and to H within 2.45, 2.2 and 2.25, and H to O within 1.3.", "film's_making": "The film is modelled by 8 cubic, periodic and stoichiometric cells of 168 atoms, with no surface and no hydrogen of their own. A learned potential cooled each from a melt, at 10 K/ps from 1,900 to 700 K, at no pressure. r²SCAN relaxed the cells to zero pressure, though a cube keeps a shear stress of about 1 GPa, and aged them: it put a vacancy (neutral, and +2) or a proton at each O, or a hydride beside each metal atom, relaxed, undid that and relaxed again, and kept any form that was over 0.04 eV lower with no O–O or metal–metal bond. A wider search can still find lower ones. A sputtered or ALD film isn't made so, and its structure may differ.", "known_errors": "Against PySCF's r²SCAN with all electrons in 11 small molecules, the gradients at In, Ga and Zn were on average 10 to 12% too small with the usual potentials, and 2 to 4% with semicore ones, which free the next s and p shells. With either they were about 4% too small at O, and 3% too large at H. In four cells of amorphous InGaZnO₄, semicore potentials raised In's by 10%, Ga's by 9% and Zn's by 4%. No value here is corrected for that. In five defects' cells with the usual potentials, a cutoff of 600 eV or four k-points moved an element's in r²SCAN by under 1% on average. No larger cell was tried, and no second code has repeated a film.", "lab_check": "Against seven measured couplings of Zn, Ga and O in crystalline oxides and hydroxides, r²SCAN's median miss was 20%, which misses our bar of 15%, LAK's 20% and HSE06's 18%. r²SCAN's were 20 to 26% too small at three Ga, 43% at the one Zn, and up to 17% too large at three O. With semicore potentials, which we tried afterwards, its median miss was 18%. We found none at In or H, or in a film.", "series": "Quadrupole couplings: oxygen vacancies in amorphous InGaZnO₄", "cell": {"name": "cell 6, site 149", "atoms_with_no_defect": "In24 Ga24 Zn24 O96", "side_Å": 12.75, "film's_density_g/cm³": 5.84}, "charge": "+2", "metals_about_the_vacant_site_in_the_perfect_film": "In3Ga", "atoms_within_4_Å_of_the_defect_or_described_below,_by_their_numbers_in_this_cell,_xyz_in_Å": "the vacant site: 0.00 0.00 0.00; Ga 27: 1.21 1.71 -0.06; In 18: -2.09 0.47 -0.69; O 152: 0.52 1.41 1.71; O 99: -0.76 2.15 -0.49; In 4: -0.35 -0.46 2.35; O 112: 1.44 0.92 -1.73; In 19: 1.36 -1.21 -1.75; O 145: -2.12 0.50 1.54; O 141: -2.04 -1.55 -0.81; O 144: 1.02 -2.57 -0.24; Zn 50: -0.90 -2.92 0.00; O 78: 1.76 -1.13 2.34; O 158: 3.09 0.71 0.60; O 97: -0.56 -2.51 1.95; In 9: -1.24 2.63 1.65; O 72: -0.19 -1.35 -3.09; Ga 33: 1.35 -2.71 1.60; O 80: -2.19 0.82 -2.80; Zn 51: -0.98 2.54 -2.70; O 114: 2.16 3.29 -0.04; Ga 26: 3.23 -0.05 2.31", "about_this_form": ["The film doesn't go back once this defect is undone, so its changes include a lasting rearrangement."], "nuclei": [{"nucleus": "¹⁷O of atom 144", "is": "the most changed O within 4 Å", "neighbours_(and_how_many_O_each_metal_has)": "Ga at 1.88 Å (4 O), Zn at 1.97 Å (4 O), In at 2.06 Å (4 O)", "from_the_defect_Å": 2.78, "in_the_perfect_film": "Ga at 1.82 Å (4 O), Zn at 1.98 Å (4 O), In at 2.10 Å (5 O)", "moved_from_there_Å": 0.41, "in_the_perfect_film_in_r²SCAN": {"C_Q_MHz": -3.19, "η": 0.68}, "C_Q_MHz": {"r²SCAN": -3.85, "LAK": -3.56, "HSE06": -4.11}, "η": {"r²SCAN": 0.93, "LAK": 0.94, "HSE06": 0.89}}, {"nucleus": "¹¹⁵In of atom 4", "is": "the most changed metal within 4 Å", "neighbours": "O at 2.02, 2.10, 2.16, 2.17 and 2.22 Å; nearest metal Ga at 2.92 Å", "from_the_defect_Å": 2.42, "in_the_perfect_film": "O at 2.07, 2.18, 2.18, 2.19, 2.19 and 2.22 Å; nearest metal Ga at 2.93 Å", "moved_from_there_Å": 0.4, "in_the_perfect_film_in_r²SCAN": {"C_Q_MHz": 168, "η": 0.82}, "C_Q_MHz": {"r²SCAN": -179, "LAK": -178, "HSE06": -191}, "η": {"r²SCAN": 0.98, "LAK": 0.96, "HSE06": 0.96}}], "other_atoms_within_4_Å": {"columns": "the atom (and its neighbours), its distance from the defect in Å, C_Q in MHz in the perfect film in r²SCAN, the same here in r²SCAN, LAK and HSE06, and η here in r²SCAN", "rows": ["Ga 27 (5 O) 2.10 21.8 22.9 23.2 23.7 0.31", "In 18 (5 O, was 6 O) 2.25 -167 -178 -176 -190 0.63", "O 152 (In3Ga) 2.28 -2.51 3.09 3.05 3.09 0.84", "O 99 (In2GaZn, was In3GaZn) 2.33 1.03 -1.75 -1.59 -1.88 0.85", "O 112 (InGa2) 2.43 5.72 6.96 6.70 7.14 0.38", "In 19 (4 O, was 5 O) 2.52 -109 305 303 320 0.43", "O 145 (In3Ga) 2.67 -2.02 2.52 2.33 2.60 0.89", "O 141 (InGaZn, was InGaZn2) 2.68 -0.96 5.55 5.15 5.77 0.77", "Zn 50 (4 O) 3.06 -21.5 -23.6 -23.8 -24.9 0.44", "O 78 (InGa2) 3.14 4.98 5.02 4.69 5.21 0.59", "O 158 (Ga2Zn2, was GaZn2) 3.22 3.85 3.19 2.99 3.32 0.52", "O 97 (InGa2Zn) 3.23 2.21 2.76 2.67 2.85 0.74", "In 9 (6 O) 3.35 202 200 197 212 0.58", "O 72 (In3Zn) 3.37 -2.98 -3.57 -3.35 -3.80 0.43", "Ga 33 (4 O) 3.43 18.9 24.2 24.3 25.2 0.88", "O 80 (In2GaZn) 3.65 -3.05 -3.32 -3.11 -3.50 0.21", "Zn 51 (5 O) 3.84 28.9 25.1 25.6 25.5 0.63", "O 114 (GaZn2) 3.93 -3.24 -2.58 -2.39 -2.73 0.88", "Ga 26 (4 O) 3.97 9.0 13.9 13.8 14.4 0.42"]}, "run_times": ["r²SCAN ground state, with core levels and field gradients, in VASP, 2 runs (167 to 168 atoms): 497 to 766 s each on 16 vCPUs (AMD EPYC, Intel Xeon).", "LAK ground state, with core levels and field gradients, in VASP (167 atoms): 797 s on 16 vCPUs (AMD EPYC).", "HSE06 ground state, with core levels and field gradients, in VASP (167 atoms): 2,897 s on 16 vCPUs (AMD EPYC)."]}